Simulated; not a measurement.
{"material": "amorphous SiO₂/largely crystalline HfO₂ with an oxide layer of Zr, at 3.6×10¹⁴ cations/cm²", "family": "thinner and thicker dipole layers between amorphous silica and largely crystalline hafnia", "design": {"dopant": "Zr", "codopant": null, "share": 50, "cations": 4}, "added_cations_1e14_per_cm2": {"Zr": 3.63}, "method": "Learned potentials made this structure. NEP89 quenched the two films, and PET-MAD relaxed them, and then, with every mass set to 25 u, melted the middle of the stack at 5000 K, held it at 3200 K for 4.5 ps, cooled it to 1400 K in 9 ps and then to 100 K, and relaxed it. r²SCAN at 500 eV (PAW, Γ point, dipole correction) then relaxed it for up to 12 steps, towards 0.12 eV/Å. Atoms tagged 0 stayed where the potentials put them, and those tagged 2 moved as one body. The undoped stacks' and crystalline oxides' values were calculated beforehand in the DFT code, with the same PAW files. A threshold shift is the vacuum step of a blank, which is the same stack with a layer of HfO₂, less this stack's. The blank's layer has as many cations as this one. What HSE06 adds to the blank is taken from a blank with eight. No cell was tested for whether bonds still join the silica to the hafnia.", "check_against_measurements": "At this dose the method failed its check. With La, Al and Y, mean shifts from the blank were 0.165 V off, where predicting no shift gives 0.166, though the three came out in the measured order. From the stack with no layer, which wasn't the check's zero, they were 0.05 V off. The measured values were interpolated or scaled from other doses, and the other elements and quantities are unchecked at this one. No measured shift was compared for Zr.", "limits": "There is no silicon channel, gate metal or fixed charge, and the layer was put at the interface by hand. The potentials have no explicit long-range electrostatics. PET-MAD's energies favour large dipoles more than r²SCAN's do, so it probably exaggerates differences between layers. The slab's free faces can set its gap. The melt's height is fixed by an assumed volume for each oxide, which the added thickness mostly repeats.", "note": "This is one small glass. Its step scatters from glass to glass by 0.6 to 1.2 V, depending on the layer, so only the mean of many is a prediction. A state's shares are as the DFT code divides it among the atoms, and another division would give other shares.", "zero_of_the_shifts": "The blank only adds HfO₂ to HfO₂, which should shift nothing, yet its vacuum step lies 0.21 ± 0.05 V from that of the stack with no layer, for an unknown cause. So the zero of these shifts is unsure by about that much, and those from the blank were mostly more negative than the measured ones. This layer's mean shift is negative from the blank and positive from the stack with no layer, so the calculation doesn't show which way it moves a threshold.", "threshold_shift_of_all_cells_V": {"mean": -0.005, "standard_error": 0.066, "cells": 126, "mean_from_the_stack_with_no_layer": 0.207}, "r2SCAN": {"vacuum_step_hafnia_less_silica_eV": -0.95, "slab_gap_eV": 4.079, "highest_filled_state_shares": {"Si": 0.02, "O": 0.94, "Hf": 0.04, "Zr": 0.01}, "lowest_empty_state_shares": {"Si": 0.01, "O": 0.4, "Hf": 0.32, "Zr": 0.27}, "threshold_shift_V": 0.262, "largest_force_left_eV_per_angstrom": 0.109, "dopants": {"Zr": {"effective_coordination_number": 4.5, "oxygen_bond_angstrom": 2.029, "share_of_its_oxygens_on_Si": 0.25, "share_of_its_oxygens_on_Hf": 0.62}}, "Si_O_Si_bridges": 44, "oxygens_on_one_Si": 9, "O_O_bonds": 0}, "structure_from_the_learned_potentials": {"cell_angstrom": [10.5, 10.5, 28.0], "elements": "Si O O O O O O O O O Si O Si O O Si Si Si O O O O Si O O O O O Si O O Si O O O Si Si O O O O O O O O Si O Si O O Si Si Si O Si Si Si Si O O Si O O Si O O O Si O O Si O O O Hf Hf Hf O O Hf Hf O O O O Hf O O O Hf O O Hf O O O Hf O O Hf Hf Hf O Hf O O O O Hf O Hf O O O Hf Hf O O O O Hf O Hf O Hf O O O O Hf O O O O O O O Hf O O O O Hf Hf Zr Zr O Zr O O O O O O O Zr", "tags": "101111111000101100001001001001001111110001001000101111111000110011000111211211111111222211121212121221211221222221112122212122121222112111211222111111111111", "positions_angstrom": [[6.423, 4.227, 11.921], [1.604, 3.578, 8.666], [8.992, 1.705, 9.54], [3.514, 1.161, 13.011], [7.678, 5.333, 11.79], [8.149, 9.75, 9.943], [7.109, 0.14, 12.233], [5.587, 4.777, 10.581], [5.577, 9.283, 10.538], [5.848, 6.997, 9.028], [1.526, 3.075, 7.133], [8.261, 9.441, 5.401], [7.833, 1.593, 12.437], [1.726, 1.472, 7.067], [9.841, 6.784, 11.887], [0.466, 7.93, 11.751], [8.939, 3.014, 6.048], [4.393, 4.19, 7.075], [9.164, 0.213, 7.524], [5.529, 4.785, 6.016], [4.626, 1.143, 10.543], [5.599, 0.946, 6.23], [9.341, 0.075, 5.907], [10.5, 9.197, 12.605], [7.541, 5.536, 7.586], [2.897, 3.779, 6.469], [6.402, 4.556, 13.649], [0.413, 10.182, 5.645], [8.28, 0.438, 8.845], [1.877, 7.332, 12.321], [4.138, 5.215, 8.307], [7.196, 8.347, 6.034], [0.272, 3.021, 10.852], [7.506, 8.036, 11.835], [0.72, 0.466, 10.068], [10.174, 1.568, 10.608], [1.45, 9.597, 9.527], [2.719, 3.212, 14.89], [1.435, 9.415, 7.885], [3.192, 10.084, 5.997], [8.231, 4.339, 5.344], [9.4, 1.194, 12.017], [5.116, 2.912, 7.77], [6.744, 0.899, 8.56], [8.43, 6.779, 9.722], [7.1, 5.345, 6.026], [7.702, 2.66, 7.071], [7.386, 6.855, 8.53], [2.94, 9.646, 10.157], [7.171, 6.848, 5.346], [1.626, 3.679, 10.278], [4.85, 5.864, 9.626], [3.976, 2.044, 11.73], [7.301, 2.846, 11.628], [4.432, 10.189, 9.843], [8.332, 6.695, 11.337], [7.064, 9.42, 11.129], [1.708, 10.411, 6.629], [7.702, 8.119, 7.563], [9.097, 1.572, 5.256], [1.392, 4.085, 15.441], [1.669, 5.198, 10.79], [4.488, 10.1, 8.226], [6.295, 1.896, 7.368], [0.678, 8.345, 10.188], [4.967, 3.167, 12.403], [5.653, 8.899, 6.051], [4.717, 10.113, 6.617], [10.487, 3.394, 6.558], [2.817, 2.854, 10.957], [2.717, 6.12, 11.617], [3.76, 6.669, 10.509], [4.672, 5.973, 22.744], [4.138, 4.208, 17.278], [5.099, 6.067, 17.281], [6.11, 9.476, 21.217], [7.316, 3.479, 15.164], [3.603, 2.357, 18.832], [0.899, 0.85, 14.234], [7.835, 0.778, 18.595], [2.37, 7.69, 18.642], [9.233, 0.798, 17.086], [6.389, 2.554, 18.928], [4.292, 6.033, 15.298], [2.23, 5.975, 22.693], [0.86, 2.475, 21.212], [9.922, 9.474, 22.744], [4.996, 0.726, 20.926], [3.703, 6.104, 18.783], [4.323, 4.311, 14.224], [8.846, 6.004, 18.404], [10.244, 7.725, 20.929], [5.158, 9.488, 17.536], [4.997, 7.724, 20.931], [1.261, 5.991, 19.123], [10.246, 4.226, 20.928], [10.426, 9.58, 17.202], [2.23, 2.475, 22.685], [6.372, 7.81, 17.157], [8.776, 4.223, 22.321], [6.113, 2.474, 21.222], [7.801, 4.305, 18.494], [9.922, 5.974, 22.744], [7.726, 7.586, 18.673], [1.24, 0.734, 16.946], [4.996, 4.223, 20.93], [2.272, 0.722, 20.73], [1.086, 2.395, 19.057], [0.861, 5.975, 21.218], [2.23, 9.478, 22.691], [3.524, 4.222, 22.318], [7.481, 2.477, 22.7], [7.524, 4.22, 20.737], [8.941, 2.556, 18.928], [10.335, 2.493, 17.321], [2.594, 4.329, 18.69], [7.524, 0.73, 20.737], [3.86, 0.66, 16.76], [7.523, 7.724, 20.736], [4.671, 9.474, 22.741], [3.524, 0.723, 22.316], [9.694, 9.21, 15.391], [6.11, 5.973, 21.22], [6.345, 5.921, 19.071], [3.525, 7.723, 22.319], [7.48, 9.478, 22.691], [8.875, 9.25, 18.462], [2.274, 4.226, 20.732], [1.09, 9.485, 19.04], [8.775, 7.724, 22.32], [9.924, 2.473, 22.741], [10.244, 0.724, 20.926], [0.068, 3.212, 15.283], [8.569, 3.438, 16.725], [4.671, 2.472, 22.744], [6.614, 4.756, 16.73], [8.027, 1.816, 14.038], [2.446, 0.714, 18.614], [7.481, 5.976, 22.693], [6.386, 0.641, 17.177], [1.414, 4.025, 17.103], [2.273, 7.724, 20.735], [0.861, 9.475, 21.216], [8.776, 0.724, 22.32], [9.785, 10.446, 13.916], [2.745, 0.708, 14.794], [3.481, 5.36, 12.791], [2.582, 7.377, 15.349], [6.392, 9.506, 19.138], [1.282, 7.943, 16.87], [3.821, 7.844, 16.968], [1.547, 5.632, 14.992], [3.654, 9.525, 18.857], [5.489, 2.761, 15.354], [2.841, 9.229, 14.672], [5.034, 2.361, 17.387]]}, "structure_after_r2SCAN": {"cell_angstrom": [10.5, 10.5, 28.0], "elements": "Si O O O O O O O O O Si O Si O O Si Si Si O O O O Si O O O O O Si O O Si O O O Si Si O O O O O O O O Si O Si O O Si Si Si O Si Si Si Si O O Si O O Si O O O Si O O Si O O O Hf Hf Hf O O Hf Hf O O O O Hf O O O Hf O O Hf O O O Hf O O Hf Hf Hf O Hf O O O O Hf O Hf O O O Hf Hf O O O O Hf O Hf O Hf O O O O Hf O O O O O O O Hf O O O O Hf Hf Zr Zr O Zr O O O O O O O Zr", "tags": "101111111000101100001001001001001111110001001000101111111000110011000111211211111111222211121212121221211221222221112122212122121222112111211222111111111111", "positions_angstrom": [[6.436, 4.214, 11.876], [1.604, 3.578, 8.666], [9.001, 1.71, 9.524], [3.523, 1.142, 12.94], [7.7, 5.308, 11.732], [8.152, 9.74, 9.928], [7.097, 0.122, 12.198], [5.583, 4.774, 10.556], [5.572, 9.258, 10.527], [5.848, 6.997, 9.028], [1.526, 3.075, 7.133], [8.261, 9.441, 5.401], [7.83, 1.567, 12.396], [1.726, 1.472, 7.067], [9.85, 6.767, 11.88], [0.465, 7.921, 11.736], [8.939, 3.014, 6.048], [4.393, 4.19, 7.075], [9.164, 0.213, 7.524], [5.529, 4.785, 6.016], [4.654, 1.137, 10.501], [5.599, 0.946, 6.23], [9.341, 0.075, 5.907], [10.475, 9.202, 12.546], [7.541, 5.536, 7.586], [2.897, 3.779, 6.469], [6.408, 4.566, 13.586], [0.413, 10.182, 5.645], [8.28, 0.438, 8.845], [1.877, 7.32, 12.325], [4.138, 5.215, 8.307], [7.196, 8.347, 6.034], [0.301, 2.991, 10.868], [7.506, 8.015, 11.808], [0.719, 0.451, 10.045], [10.182, 1.554, 10.59], [1.454, 9.582, 9.522], [2.708, 3.17, 14.791], [1.435, 9.415, 7.885], [3.192, 10.084, 5.997], [8.231, 4.339, 5.344], [9.392, 1.167, 11.979], [5.116, 2.912, 7.77], [6.744, 0.899, 8.56], [8.45, 6.788, 9.703], [7.1, 5.345, 6.026], [7.702, 2.66, 7.071], [7.386, 6.855, 8.53], [2.94, 9.646, 10.158], [7.171, 6.848, 5.346], [1.632, 3.674, 10.272], [4.845, 5.868, 9.618], [3.996, 2.034, 11.679], [7.316, 2.829, 11.594], [4.433, 10.174, 9.837], [8.347, 6.684, 11.317], [7.063, 9.398, 11.104], [1.708, 10.411, 6.629], [7.702, 8.119, 7.563], [9.097, 1.572, 5.256], [1.378, 4.049, 15.312], [1.657, 5.197, 10.769], [4.488, 10.1, 8.226], [6.295, 1.896, 7.368], [0.705, 8.311, 10.172], [4.993, 3.146, 12.355], [5.653, 8.899, 6.051], [4.717, 10.113, 6.617], [10.487, 3.394, 6.558], [2.851, 2.864, 10.91], [2.709, 6.112, 11.593], [3.755, 6.677, 10.495], [4.673, 5.932, 22.609], [4.121, 4.165, 17.134], [5.098, 6.034, 17.166], [6.111, 9.435, 21.082], [7.329, 3.481, 15.076], [3.621, 2.315, 18.718], [0.886, 0.829, 14.148], [7.84, 0.733, 18.462], [2.369, 7.645, 18.502], [9.244, 0.752, 16.956], [6.396, 2.511, 18.803], [4.311, 6.011, 15.186], [2.231, 5.934, 22.558], [0.861, 2.434, 21.077], [9.923, 9.434, 22.609], [4.997, 0.685, 20.791], [3.701, 6.063, 18.649], [4.322, 4.266, 14.163], [8.839, 5.965, 18.278], [10.246, 7.684, 20.794], [5.159, 9.442, 17.404], [4.998, 7.683, 20.796], [1.266, 5.953, 18.977], [10.247, 4.185, 20.793], [10.441, 9.529, 17.084], [2.231, 2.434, 22.55], [6.376, 7.764, 17.024], [8.777, 4.182, 22.186], [6.114, 2.434, 21.087], [7.807, 4.268, 18.386], [9.923, 5.933, 22.609], [7.724, 7.546, 18.542], [1.256, 0.689, 16.811], [4.997, 4.182, 20.795], [2.272, 0.681, 20.595], [1.096, 2.356, 18.919], [0.862, 5.935, 21.083], [2.231, 9.437, 22.556], [3.525, 4.181, 22.183], [7.482, 2.436, 22.565], [7.525, 4.179, 20.602], [8.95, 2.506, 18.803], [10.339, 2.451, 17.191], [2.59, 4.286, 18.553], [7.524, 0.689, 20.602], [3.866, 0.636, 16.644], [7.524, 7.683, 20.601], [4.672, 9.433, 22.606], [3.525, 0.682, 22.181], [9.682, 9.135, 15.297], [6.111, 5.932, 21.085], [6.343, 5.885, 18.942], [3.526, 7.682, 22.184], [7.482, 9.437, 22.556], [8.877, 9.2, 18.322], [2.275, 4.185, 20.597], [1.095, 9.448, 18.905], [8.776, 7.683, 22.185], [9.925, 2.432, 22.606], [10.246, 0.683, 20.791], [0.048, 3.181, 15.146], [8.583, 3.418, 16.621], [4.672, 2.431, 22.609], [6.601, 4.705, 16.623], [8.033, 1.769, 13.997], [2.455, 0.68, 18.489], [7.482, 5.935, 22.558], [6.396, 0.594, 17.052], [1.404, 3.98, 16.971], [2.274, 7.683, 20.6], [0.862, 9.434, 21.081], [8.777, 0.683, 22.186], [9.757, 10.434, 13.885], [2.729, 0.682, 14.716], [3.476, 5.318, 12.737], [2.597, 7.338, 15.2], [6.392, 9.456, 19.0], [1.296, 7.903, 16.73], [3.825, 7.803, 16.842], [1.546, 5.591, 14.865], [3.663, 9.489, 18.724], [5.516, 2.723, 15.247], [2.839, 9.216, 14.585], [5.041, 2.321, 17.267]]}, "run_times": ["melt and quench of 2 cells with the learned potential PET-MAD, 64 runs (156 atoms): 1,876 to 5,556 s each on 4 vCPUs (AMD EPYC, Intel Xeon).", "r²SCAN relaxation, 128 runs (156 atoms): 100 to 693 s each on 16 vCPUs (AMD EPYC, Intel Xeon).", "HSE06 single point, 4 runs (156 atoms): 367 to 879 s each on 16 vCPUs (AMD EPYC, Intel Xeon)."]}